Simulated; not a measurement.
{"material": "Fm-3m Rh(111) on R-3m PdCoO₂(01-15)", "family": "joints between two conductors", "design": {"substrate": "PdCoO2", "film": "Rh", "fit": 1}, "method": "One abrupt interface between two stoichiometric slabs in vacuum, at 0 K, with the film strained to the substrate. Indices are on the axes of each space group's standard setting. Each crystal was relaxed beforehand in r²SCAN+rVV10 in VASP. The learned potential PET-MAD ranked its faces and endings, and with D3 chose the arrangement, and but for magnetic metals and some other magnets set the film's thinning and inner displacements and each slab's far face, which DFT holds as they are. r²SCAN+rVV10 in our DFT code (PAW, 480 eV, dipole correction) relaxed up to 6 Å on each side of the interface, and the same atoms of each slab alone, for up to three pairs of endings. The values are those of the pair with the highest work of separation less the cost of its two cuts, which is the potential's less what the bare slabs gain in DFT.", "check_against_measurements": {"summary": "The works were compared with published values for 30 pairs. The 6 pairs of solid elements, whose values rest on estimated surface energies, were 0.27 J/m² off (root mean square), but the 24 of a metal on a carbide, nitride or boride, mostly measured as liquid drops and then raised by 28% (the median by which the solid metals' calculated surface energies exceed their liquids' measured surface tensions), were 1.3 J/m² too high on average, and their differences hardly beat predicting none (1.15 against 1.26 J/m²). The work functions of 41 faces, nearly all of elements, were 0.31 eV off, and 0.11 eV too low on average. Works between other compounds, and the distance, are unchecked. About a fifth of the library was added after this comparison: most of its magnets, ordered alloys and semimetals, every crystal of over 24 atoms, and those with Pr, Nd or a noble gas.", "properties": {"work of separation": {"bar": "missed, with an error in a change of 1.18 J/m², against a bar of 0.45 and 1.44 for predicting no change", "least_change_taken_as_resolved": "1.45 J/m²"}, "contact potential": {"bar": "missed, with an error in a change of 0.41 eV, against a bar of 0.30 and 0.82 for predicting no change", "least_change_taken_as_resolved": "0.45 eV"}}}, "warnings": ["Nothing tests how far the two crystals would react in time, or whether this interface could be grown. Other faces, endings or oxygen contents can give very different values."], "substrate": {"formula": "PdCoO2", "space_group": "R-3m", "lattice_lengths_A": [2.817, 2.817, 17.74], "face": "(01-15)", "cells_in_the_ending": 1, "outer_planes_before_relaxing": "Pd, CoO₂ at 1.0 Å, Pd at 2.0 Å, CoO₂ at 3.0 Å", "on_the_relaxed_bare_face": "each element's outermost atom lies at a depth of 0.0 Å for Pd, 0.7 Å for O and 0.9 Å for Co", "bare_work_function_eV": 4.32}, "film": {"formula": "Rh", "space_group": "Fm-3m", "lattice_lengths_A": [3.795, 3.795, 3.795], "face": "(111)", "cells_in_the_ending": 1, "outer_planes_before_relaxing": "Rh, Rh at 2.2 Å", "note": "The lattice lengths are the unstrained crystal's, and the bare levels the strained film's.", "bare_work_function_eV": 5.11}, "fit": "3 cells of Rh(111) on 1 of PdCoO₂(01-15), with [10-1] along [2-1-10], in 20.2 Å² and 42 atoms; the film is strained by +5.0% and +2.9% in the plane and −2.1% along its normal", "values": {"work_of_separation_J_per_m2": 2.91, "shortest_distance_across_A": 2.13, "contact_potential_eV": 0.79}, "standard_errors": {}, "definitions": {"work_of_separation_J_per_m2": "The energy to part the interface into two relaxed slabs, with the film still strained.", "shortest_distance_across_A": "The shortest distance between an atom of the substrate and one of the film.", "contact_potential_eV": "The film's work function less the substrate's, on the bare faces that join."}, "search": ["the learned potential PET-MAD, with D3's dispersion, relaxed 32 placings of 2 pairs of endings, and has a work of separation of 2.98 J/m² for this one", "PdCoO₂ ends, before relaxing and in one cell of its face, in Pd, CoO₂ at 1.0 Å, Pd at 2.0 Å, CoO₂ at 3.0 Å"], "other_endings": ["in the same DFT with PdCoO₂ ending in CoO₂, Pd at 1.1 Å, CoO₂ at 2.1 Å, which ranks 0.28 J/m² behind: contact potential −0.65 eV and work of separation 2.62 J/m², with a bare work function of 5.76 eV for PdCoO₂ and Rh–O nearest across (its joined cell's furthest atom, of Rh, moved 0.23 Å)"], "bonding": "shortest distance across 2.13 Å (Rh–O, the film's atom first); contacts within 1.17 times their covalent radii and 0.7 Å of both atoms' shortest: Rh–O 4.9 per nm² at 2.13 Å, Rh–Pd 14.8 per nm² at 2.42–2.64 Å", "structure": {"cell_A": [[2.817, 0.0, 0.0], [-1.409, 7.176, 0.0], [0.0, 0.0, 38.4]], "symbols": "O Co O Pd O Co O Pd O Co O Pd O Co O Pd O Co O Pd O Co O Pd Rh Rh Rh Rh Rh Rh Rh Rh Rh Rh Rh Rh Rh Rh Rh Rh Rh Rh", "substrate_atoms": 24, "positions_from_the_learned_potential_A": [[1.41, 4.76, 7.49], [-0.0, 5.93, 7.71], [1.41, 7.17, 7.74], [1.41, 3.2, 8.66], [-0.0, 6.18, 9.52], [-0.0, 0.24, 9.59], [1.41, 1.49, 9.72], [-0.0, 4.53, 10.64], [0.0, 0.39, 11.5], [1.41, 1.63, 11.62], [0.0, 2.88, 11.75], [1.41, 5.93, 12.63], [1.41, 1.78, 13.5], [-0.0, 3.03, 13.63], [1.41, 4.28, 13.75], [1.41, 0.15, 14.65], [0.0, 3.17, 15.53], [1.41, 4.45, 15.63], [0.0, 5.71, 15.79], [0.0, 1.49, 16.71], [1.41, 4.62, 17.46], [0.0, 5.84, 17.7], [1.41, 7.04, 17.95], [1.41, 2.91, 18.52], [1.41, 0.22, 30.91], [0.0, 1.0, 28.84], [1.41, 6.57, 26.72], [1.41, 0.15, 24.59], [0.0, 0.98, 22.53], [1.41, 6.49, 20.02], [0.01, 2.61, 30.91], [1.41, 3.39, 28.84], [1.41, 1.78, 26.72], [0.0, 2.61, 24.57], [1.41, 3.35, 22.42], [1.41, 1.45, 20.45], [1.41, 5.0, 30.91], [0.0, 5.79, 28.84], [0.01, 4.18, 26.72], [1.41, 4.99, 24.52], [0.0, 5.82, 22.32], [0.0, 4.13, 20.36]], "relaxed_positions_A": [[1.41, 4.76, 7.49], [-0.0, 5.93, 7.71], [1.41, 7.17, 7.74], [1.41, 3.2, 8.66], [-0.0, 6.18, 9.52], [-0.0, 0.24, 9.59], [1.41, 1.49, 9.72], [-0.0, 4.53, 10.64], [0.0, 0.39, 11.5], [1.41, 1.63, 11.62], [0.0, 2.88, 11.75], [1.41, 5.93, 12.63], [1.41, 1.78, 13.51], [-0.0, 3.03, 13.64], [1.41, 4.28, 13.74], [1.41, 0.16, 14.65], [0.0, 3.17, 15.53], [1.41, 4.46, 15.62], [-0.0, 5.72, 15.77], [0.0, 1.47, 16.71], [1.41, 4.63, 17.44], [-0.0, 5.84, 17.71], [1.41, 7.03, 18.0], [1.42, 2.92, 18.49], [1.41, 0.13, 30.93], [-0.01, 0.92, 28.86], [1.41, 6.48, 26.74], [1.41, 0.05, 24.61], [0.01, 0.83, 22.52], [1.41, 6.56, 20.08], [-0.0, 2.52, 30.93], [1.4, 3.31, 28.86], [1.41, 1.7, 26.74], [0.0, 2.48, 24.58], [1.4, 3.28, 22.47], [1.41, 1.56, 20.49], [1.41, 4.91, 30.93], [-0.01, 5.7, 28.86], [-0.0, 4.09, 26.74], [1.42, 4.88, 24.55], [0.01, 5.73, 22.36], [0.01, 4.08, 20.38]], "largest_force_eV_per_A": 0.035}, "run_times": ["structure search with the learned potential PET-MAD and D3 (42 atoms): 144 s on 16 vCPUs (Intel Xeon).", "r²SCAN+rVV10 relaxation of a slab in our DFT code, 5 runs (18 to 42 atoms): 18 to 156 s each on 16 vCPUs (AMD EPYC, Intel Xeon).", "r²SCAN+rVV10 single point of a slab in our DFT code, 5 runs (18 to 42 atoms): 32 to 313 s each on 16 vCPUs (AMD EPYC, Intel Xeon)."]}